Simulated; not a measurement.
{"formula": "NaBH4", "space_group": "P4_2/nmc", "property": "Seebeck coefficient against doping and temperature", "of": {"carriers": "electrons"}, "method": {"name": "Boltzmann equation at a constant relaxation time, on r²SCAN's bands with spin–orbit coupling", "program": "The DFT code and BoltzTraP2 26.3.1", "known_error": "In our only tests with gaps over 1 eV in r²SCAN, on three oxides and TiCoSb, whose gaps reach 2.2 eV, it fell short of all 14 measured coefficients, typically by a third."}, "notes": ["BoltzTraP2 interpolated the bands from 201 k-points that symmetry leaves distinct, and misses further points near the edges by about 1 meV.", "Each mass is that of one parabolic band with as many electrons and the same conductivity or Seebeck coefficient.", "The values without an axis are for grains of all orientations side by side.", "While one sign of carrier conducts, the coefficient depends on how the relaxation time changes with energy, and not on its length. The second set of values has scattering in proportion to the density of states, which in doped crystals missed measurements by more, nearly always falling short, and sometimes had the wrong sign.", "Doping only moves the Fermi level in the static crystal's bands, which is crude at 10²¹ per cm³. Phonon drag and polarons are left out, and whether the crystal can be so doped or so heated isn't calculated.", "The remaining notes are on the crystal's structure and ground state.", "The gap in r²SCAN is typically 20 to 30% too narrow, by our tests."], "caution": "Some of these results are doubtful; see the notes after them.", "values": {"net_doping_per_cm3": [1e+18, 1e+19, 1e+20, 1e+21], "seebeck_coefficient_microvolt_per_K": {"300 K": [-488, -294, -134, -55], "600 K": [-619, -422, -241, -108], "900 K": [-699, -502, -311, -151]}, "seebeck_coefficient_with_scattering_by_density_of_states_microvolt_per_K": {"300 K": [-425, -232, -66, -30], "600 K": [-521, -325, -142, -49], "900 K": [-591, -394, -205, -75]}, "seebeck_coefficient_by_axis_microvolt_per_K": {"a": {"300 K": [-488, -293, -132, -53], "600 K": [-613, -417, -234, -105], "900 K": [-693, -496, -305, -148]}, "c": {"300 K": [-490, -296, -144, -63], "600 K": [-639, -443, -262, -116], "900 K": [-719, -521, -329, -158]}}, "conductivity_over_relaxation_time_1e18_per_ohm_m_s": {"300 K": [0.05, 0.5, 4.8, 41], "600 K": [0.046, 0.46, 4.5, 40], "900 K": [0.042, 0.42, 4.2, 38]}, "conductivity_over_relaxation_time_by_axis_1e18_per_ohm_m_s": {"a": {"300 K": [0.06, 0.6, 5.7, 44], "600 K": [0.054, 0.53, 5.2, 43], "900 K": [0.048, 0.48, 4.7, 42]}, "c": {"300 K": [0.031, 0.3, 2.9, 34], "600 K": [0.031, 0.31, 3.1, 33], "900 K": [0.031, 0.31, 3.1, 32]}}, "fermi_level_above_the_conduction_band_bottom_eV": {"300 K": [-0.08, -0.02, 0.07, 0.25], "600 K": [-0.23, -0.1, 0.03, 0.23], "900 K": [-0.4, -0.22, -0.04, 0.21]}, "conductivity_mass_in_electron_masses": {"300 K": [0.56, 0.57, 0.59, 0.69], "600 K": [0.61, 0.61, 0.63, 0.71], "900 K": [0.66, 0.66, 0.67, 0.74]}, "seebeck_mass_in_electron_masses": {"300 K": [0.96, 0.97, 1.1, 1.9], "600 K": [1.3, 1.3, 1.5, 2.0], "900 K": [1.6, 1.7, 1.7, 2.1]}, "highest_power_factor_over_relaxation_time_1e10_W_per_m_K2_s": {"300 K": 14, "600 K": 46, "900 K": 87}, "doping_at_that_power_factor_per_cm3": {"300 K": 5e+20, "600 K": 1e+21, "900 K": 1e+21}, "seebeck_coefficient_at_that_power_factor_microvolt_per_K": {"300 K": -81, "600 K": -108, "900 K": -151}, "with_a_coefficient_of_at_least_100_microvolt_per_K": {"highest_power_factor_over_relaxation_time_1e10_W_per_m_K2_s": {"300 K": 13}, "doping_at_that_power_factor_per_cm3": {"300 K": 3e+20}, "seebeck_coefficient_at_that_power_factor_microvolt_per_K": {"300 K": -101}}, "gap_of_these_bands_eV": 6.84}, "structure": {"origin_choice": 2, "cell": {"a": 4.294, "c": 5.802}, "sites": [["Na", "2a", 0.75, 0.25, 0.75], ["B", "2b", 0.75, 0.25, 0.25], ["H", "8g", 0.25, 0.5175, 0.6295]], "relaxed_in": "r²SCAN", "starting_structure": "a calculated one from the Materials Project"}, "ground_state": {"method": "r²SCAN", "program": "dft", "energy_above_hull_meV_per_atom": 0, "magnetic_order": "none"}, "notes_on_the_results": {"notes": ["The bands have a gap of 6.84 eV, against a gap of 6.84 eV without spin–orbit coupling.", "Within 0.3 eV of their bottom, the conduction bands have minima at a point near k = (0, 0, 0.22) (2 valleys), at a point near k = (0.42, 0.42, 0) (4 valleys, 0.14 eV higher) and at M (one valley, 0.17 eV higher). Here k is in the reciprocal axes of the conventional cell. Valleys with a barrier of under 15 meV between them count as one.", "The highest power factor is sought among the dopings of 10¹⁷ to 10²¹ per cm³ that give the coefficient the carriers' own sign, and leave the Fermi level within 0.5 eV of the gap. At 600 and 900 K it is still rising at one of those limits. At 300 K its coefficient is under 100 μV/K in size, so the carriers' own conduction of heat would leave a poor thermoelectric."]}, "run_times": {"this_property": ["r²SCAN+SOC single point with band energies, 3 runs (12 atoms, 96 k-points): from 4 s (bands at 63 k-points) to 7 s (bands at 122 k-points) on 16 vCPUs (AMD EPYC), summing to 17 s.", "BoltzTraP2, band interpolation and Boltzmann transport (12 atoms, 9 bands, 201 irreducible k-points): 7 s on 4 vCPUs (Intel Xeon).", "BoltzTraP2, band interpolation and search for valleys (12 atoms, 9 bands, 201 irreducible k-points): 2 s on 4 vCPUs (Intel Xeon).", "Together these used 5.1 vCPU-minutes."]}}